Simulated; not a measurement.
{"material": "amorphous Hf₅₆Zr₃₂Al₁₂ oxynitride with 11% N", "nominal_atomic_percent": {"Al": 4.23, "Hf": 19.73, "N": 7.13, "O": 57.65, "Zr": 11.27}, "how_its_cells_were_made": "The learned potential PET-MAD-S 1.6 cooled 6 melts of about 102 atoms (starting temperature 4300 to 4500 K) at 94 to 98 K/ps, with its pressure corrected to DFT's, to 45% of their starting temperature, and then to 300 K in a few ps. VASP, in r²SCAN+rVV10 without spin, then relaxed each glass's atoms and volume at 0 K. Springs kept the hot anions from pairing. So fast a quench leaves more disorder than a real glass has, and the composition may really crystallise or unmix.", "cell": "Number 2 of 6. One cell's values scatter about the glass's.", "atoms_in_the_cell": {"Al": 4, "Hf": 20, "N": 8, "O": 58, "Zr": 12}, "structure": {"method": "A learned potential's quench, last relaxed in r²SCAN+rVV10 by our DFT code.", "cubic_cell_side_angstrom": 10.809, "positions_angstrom": {"Al": [[10.81, 10.75, 10.42], [5.1, 10.63, 5.28], [2.0, 10.42, 4.6], [3.19, 2.14, 4.26]], "Hf": [[9.18, 2.71, 8.92], [2.03, 2.0, 6.93], [4.07, 3.51, 9.3], [10.65, 1.88, 4.09], [5.9, 0.84, 9.62], [2.11, 1.7, 1.25], [2.97, 10.56, 9.53], [1.12, 4.51, 9.36], [5.96, 8.85, 8.13], [3.19, 7.94, 2.82], [5.18, 3.99, 6.32], [5.97, 6.66, 0.32], [9.35, 5.91, 0.43], [0.8, 4.96, 3.19], [10.8, 7.57, 8.84], [9.78, 2.63, 1.14], [10.64, 10.35, 7.23], [5.13, 0.65, 2.03], [6.82, 3.68, 0.8], [8.03, 9.65, 0.33]], "N": [[3.43, 0.63, 5.28], [2.66, 5.78, 2.69], [10.21, 6.28, 2.42], [0.56, 3.23, 7.75], [0.73, 3.03, 2.18], [2.41, 8.55, 4.65], [9.99, 3.96, 4.4], [0.55, 6.32, 10.43]], "O": [[0.99, 6.02, 7.75], [3.91, 0.7, 0.4], [8.78, 9.9, 6.48], [1.62, 0.33, 8.07], [6.49, 2.49, 5.9], [6.59, 0.3, 0.67], [3.06, 5.35, 9.65], [5.17, 4.88, 1.15], [6.53, 5.45, 6.18], [1.16, 5.72, 5.12], [6.05, 0.68, 3.99], [4.01, 1.42, 8.72], [9.25, 6.12, 5.75], [5.5, 2.71, 10.42], [7.45, 5.27, 10.32], [10.11, 4.12, 10.28], [4.59, 9.55, 2.54], [6.28, 2.38, 2.19], [8.77, 4.23, 7.67], [9.9, 10.3, 0.99], [0.67, 0.42, 5.6], [2.16, 8.51, 9.35], [10.4, 9.61, 9.17], [5.95, 10.62, 6.88], [4.42, 8.11, 7.0], [5.02, 6.89, 3.48], [10.52, 1.64, 10.29], [4.28, 3.51, 4.51], [7.57, 7.32, 4.33], [1.58, 8.27, 1.62], [1.62, 10.81, 0.19], [8.86, 1.51, 5.18], [9.06, 1.71, 2.74], [9.22, 7.92, 0.38], [6.04, 7.1, 9.18], [5.77, 9.06, 4.77], [6.87, 4.33, 3.76], [4.14, 7.37, 0.9], [8.66, 4.25, 1.7], [9.06, 6.74, 8.79], [2.29, 3.01, 10.4], [3.6, 2.05, 2.54], [10.19, 8.72, 4.12], [7.37, 10.05, 9.21], [1.66, 2.76, 5.0], [3.93, 5.87, 5.7], [3.43, 3.42, 7.31], [1.39, 0.55, 3.14], [0.17, 8.34, 6.84], [8.12, 2.44, 10.69], [4.79, 9.82, 9.43], [9.54, 1.12, 7.78], [6.44, 8.53, 0.74], [8.2, 9.33, 2.46], [7.22, 1.89, 8.44], [7.34, 6.49, 1.92], [7.21, 7.71, 6.95], [5.62, 4.42, 8.31]], "Zr": [[7.34, 2.33, 3.96], [10.35, 8.49, 2.19], [2.28, 7.07, 6.1], [6.54, 8.43, 2.86], [2.44, 7.08, 10.69], [7.38, 5.78, 8.08], [10.53, 4.65, 6.3], [4.43, 4.97, 3.06], [9.04, 8.1, 5.62], [5.57, 7.19, 5.57], [8.47, 5.53, 3.64], [7.71, 0.89, 6.76]]}}, "density": {"method": "The volume that VASP's r²SCAN+rVV10 gave after the learned potential's quench.", "known_error": "It was 4% from the measured density (root mean square) in 45 oxide glasses and dense films.", "g_per_cm3": 7.64}, "thermal_conductivity": {"method": "Calculated by the harmonic theory of Allen and Feldman, in r²SCAN+rVV10 without spin, by our plane-wave PAW DFT code. That relaxed the cell's atoms again at its volume, to 0.003 eV/Å, and found its force constants by perturbation theory, at 500 eV and Γ. They were interpolated to 4×4×4 wavevectors, with the long-ranged forces of the Born charges. A mode's diffusivity sums its couplings to the others by the heat flux, and we gave that sum's delta function a Gaussian's standard deviation of 1.2 meV, which is four spacings of the lower half of the modes. The modes have Bose–Einstein statistics, and the structure is frozen at every temperature. Anharmonicity, the long free paths of sound waves, any electrons' heat and a film's interfaces are left out.", "known_error": "It usually reads low, and it failed its check on films. For about 55 bulk oxide glasses at room temperature, it gave a median 0.8 of the measured value, and 0.65 to 1.1 for eight in ten. About a quarter of those were measured as diffusivities, which we multiplied by our own heat capacities. For 19 oxide and nitride films the median was 0.8 too, but that range was 0.5 to 1.6, and it predicted the changes between one laboratory's films no better than assuming none. In–Zn and In–Ga–Zn oxides read 0.45 to 0.75, and no oxide of Hf or Zr could be checked. Other temperatures are nearly unchecked, and the cold values can be much lower still, as Si₃N₄'s was at 100 K.", "at_300_k_w_per_m_k": 0.864, "along_x_y_and_z_at_300_k_w_per_m_k": [0.864, 0.901, 0.828], "by_temperature_w_per_m_k": {"100 K": 0.414, "150 K": 0.581, "200 K": 0.707, "250 K": 0.798, "300 K": 0.864, "400 K": 0.947, "500 K": 0.994, "600 K": 1.02}}, "dielectric_response": {"method": "Perturbation theory in r²SCAN+rVV10 by our DFT code, on a shifted 2×2×2 mesh, with the ions' part from the harmonic modes at Γ. One soft mode can dominate that part in a cell.", "known_error": "These weren't themselves checked against measurements. In 356 oxide cells both constants were a median 2% above those of a method in VASP, whose static constant erred by about 25% against measured oxides. That one was 1.6 to 1.8 times too high for five of nine films with much La or Zr, and only 0.4 to 0.6 of the four highest measured constants, those of Nb₂O₅, SrTa₂O₆, LaLuO₃ and a bismuth borate.", "electronic_dielectric_constant": 4.72, "static_dielectric_constant": 20.6, "mean_born_charges_e": {"Al": 2.99, "Hf": 5.01, "N": -3.03, "O": -2.54, "Zr": 4.98}}, "run_times": ["r²SCAN+rVV10 relaxation, perturbation theory with a field and Allen–Feldman sums in our DFT code (102 atoms): 666 s on 16 vCPUs (AMD EPYC)."]}